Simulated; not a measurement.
{"material": "YSi on β-Ga₂O₃(001)", "family": "contacts to zinc oxide and gallium oxide", "design": {"semiconductor": "beta-Ga2O3", "face": "(001)", "contact": "YSi"}, "name": "YSi on β-Ga₂O₃(001)", "semiconductor": "beta-Ga2O3", "semiconductor_face": "(001)", "contact": "YSi", "contact_structure": "CrB type", "contact_space_group": "Cmcm", "spin": "none, so any magnetic order is left out", "terminating_element": null, "segregated_element": null, "method": "Periodic cells of alternating semiconductor and contact, each with two interfaces and its own orientation of the contact, which takes the strain. The learned potential PET-MAD chose each cell's endings and arrangement. The DFT code then relaxed all but the semiconductor's middle in r²SCAN (PAW, 480 eV). A barrier joins r²SCAN's Fermi level to the bulk's HSE06 band edges through the electrostatic potential in that middle. It and the interface energy are means of the cell's two interfaces. The interface energy is against the bulk semiconductor and the strained contact, whose strain energy is the learned potential's, at the chemical potentials given, which are in the middle of any range that is left free, and against the pure element for any added atoms. That with no reservoir has each cell at the potentials that favour it least, of those that the two crystals allow. A relaxation has settled once its forces are under 0.12 eV/Å and the next step promises under 0.03 eV, or once they are under 0.35 eV/Å and two steps have gained under 0.03 eV.", "check_against_measurements": {"summary": "This method failed its comparison with measurements on such contacts. Against published electron barriers of 28 contacts on ZnO and β-Ga₂O₃, it was 0.57 eV off (root mean square), and 0.28 eV too low on average. The difference between two contacts was 0.75 eV off, which is worse than the 0.25 eV of predicting none, as it makes barriers vary with the metal far more than measured ones do. Compounds and interface energies are unchecked. That comparison came before the search was made to favour stoichiometric faces, and a rerun of most of its cases was still worse than predicting none. The calculated gaps of ZnO and β-Ga₂O₃ are only 2.50 and 4.19 eV, against a measured 3.35 (as quoted in Allen's thesis, University of Canterbury, 2008) and 4.88 (as quoted by Mock et al., Physical Review B 96, 245205, 2017), so hole barriers are probably too low. So these values are this method's, and aren't known to be a real contact's.", "properties": {}}, "notes": ["every interface is clean and at 0 K; the search lets the outer 3 to 4 Å of each crystal mix, which for a reactive metal can take up most or all of the contact, as that may be only 11 Å thick", "the search is short and can miss the lowest arrangement, and the barriers have no image lowering or band bending", "the k-mesh is shifted to leave out the zone's centre, so states at a band's very edge aren't sampled; a negative barrier means that the Fermi level lies in the band, and its size is rough", "in choosing the cells, any more or less O than a stoichiometric face has was priced at whichever end of the semiconductor's range of chemical potentials favours it least"], "caution": "Some of these results are doubtful; see the notes after them.", "electron_barrier_eV": 0.06, "hole_barrier_eV": 4.12, "hse06_band_gap_eV": 4.19, "interface_energy_J_per_m2": -3.53, "interface_energy_with_no_reservoir_J_per_m2": -0.88, "values_are": "means over the cells", "cells_without_a_result": 0, "barrier_standard_error_eV": 0.56, "barrier_standard_error_is": "from the difference between a cell's two interfaces", "chemical_potentials_against_the_elements_eV": {"Ga": -2.61, "O": -1.74, "Y": -0.92, "Si": -0.92}, "cells": [{"contact_face": "(110)", "contact_strains_percent": [6.6, 6.4], "area_angstrom2": 74.5, "formula": "Ga62O104Si18Y24", "electron_barrier_eV": 0.06, "hole_barrier_eV": 4.12, "interface_energy_J_per_m2": -3.53, "rough_electron_barriers_at_the_semiconductors_upper_and_lower_faces_from_the_field_in_its_middle_eV": [0.62, -0.5], "k_mesh": [4, 2, 1], "largest_force_eV_per_angstrom": 0.119, "relaxation_settled": true, "thickest_mixed_layer_angstrom": 2.6, "contact_atoms": 42, "contact_atoms_over_3.6_angstrom_from_the_semiconductors": 21, "structure_from_the_learned_potential": {"lattice_angstrom": [[-6.077, 0.0, 0.0], [0.0, -12.256, 0.0], [0.104, 2.025, 36.813]], "species": ["Si", "Si", "Si", "Si", "Si", "Si", "O", "Y", "Y", "Y", "Y", "Y", "O", "O", "O", "Y", "O", "O", "O", "O", "O", "Ga", "Ga", "O", "Ga", "O", "O", "Ga", "Ga", "Ga", "Ga", "O", "O", "O", "O", "O", "O", "O", "O", "Ga", "Ga", "Ga", "Ga", "O", "O", "O", "O", "Ga", "Ga", "Ga", "Ga", "O", "O", "O", "O", "O", "O", "O", "O", "Ga", "Ga", "Ga", "Ga", "O", "O", "O", "O", "Ga", "Ga", "Ga", "Ga", "O", "O", "O", "O", "O", "O", "O", "O", "Ga", "Ga", "Ga", "Ga", "O", "O", "O", "O", "Ga", "Ga", "Ga", "Ga", "O", "O", "O", "O", "O", "O", "O", "O", "Ga", "Ga", "Ga", "Ga", "O", "O", "O", "O", "Ga", "Ga", "Ga", "Ga", "O", "O", "O", "O", "O", "O", "O", "O", "Ga", "Ga", "Ga", "Ga", "O", "O", "O", "O", "Ga", "Ga", "Ga", "Ga", "O", "O", "O", "O", "O", "O", "O", "O", "Ga", "Ga", "Ga", "Ga", "O", "O", "O", "O", "Ga", "Ga", "Ga", "Ga", "O", "O", "O", "O", "O", "O", "O", "O", "Ga", "Ga", "Ga", "Ga", "O", "O", "Ga", "O", "Ga", "Ga", "O", "O", "O", "O", "Y", "O", "O", "O", "Y", "Y", "O", "Y", "O", "Y", "Y", "Si", "Si", "Si", "Si", "Si", "Si", "Y", "Y", "Y", "Y", "Y", "Y", "Si", "Si", "Si", "Si", "Si", "Si", "Y", "Y", "Y", "Y", "Y", "Y"], "cartesian_positions_angstrom": [[-3.313, -4.486, -14.938], [-3.648, -0.379, -14.866], [-3.616, -8.594, -14.612], [-2.096, -2.335, -14.717], [-2.114, -6.663, -14.351], [-2.204, -10.657, -14.302], [0.016, -4.536, -13.502], [-4.955, -2.61, -13.295], [-5.156, -6.424, -12.815], [-1.851, -4.307, -12.33], [-1.997, -0.638, -12.214], [-4.764, -10.524, -12.079], [-3.324, -2.543, -11.774], [-5.925, -8.423, -11.743], [-0.504, -2.404, -11.781], [-2.082, -7.869, -11.65], [-0.359, -11.842, -11.289], [-3.575, -6.08, -11.148], [-0.656, -5.932, -11.124], [-3.569, -12.07, -10.949], [-2.953, -9.537, -10.759], [-0.237, -2.798, -10.03], [-3.322, -2.754, -9.964], [-1.778, -3.871, -9.915], [-5.793, -8.469, -9.887], [-4.811, -3.847, -9.834], [-5.215, -10.167, -9.806], [-3.242, -10.928, -9.514], [-4.458, -5.67, -9.515], [-0.052, -11.77, -9.465], [-1.395, -5.686, -9.393], [-1.281, -7.625, -9.08], [-4.599, -7.474, -8.87], [-0.088, -1.383, -8.874], [-3.038, -1.539, -8.695], [-1.63, -11.411, -8.408], [-2.972, -5.587, -8.202], [-6.047, -5.492, -8.12], [-4.546, -11.691, -8.09], [-1.551, -1.318, -7.436], [-4.489, -1.248, -7.381], [-3.097, -7.47, -7.453], [-6.08, -7.351, -7.34], [-3.103, -9.374, -7.397], [-1.479, -3.243, -7.198], [-0.009, -9.291, -7.246], [-4.509, -3.204, -7.154], [-1.543, -10.26, -6.87], [-2.999, -4.2, -6.801], [-4.614, -10.324, -6.806], [-6.025, -4.146, -6.761], [-4.545, -7.053, -6.279], [-2.983, -0.858, -6.248], [-1.578, -7.128, -6.33], [-0.011, -0.939, -6.314], [-4.562, -10.748, -5.062], [-3.03, -4.678, -5.064], [-1.527, -10.717, -5.119], [0.004, -4.692, -5.048], [-4.557, -7.505, -4.484], [-3.038, -1.377, -4.484], [-1.519, -7.505, -4.484], [0.0, -1.377, -4.484], [-4.557, -2.371, -4.196], [-3.038, -8.498, -4.196], [-1.519, -2.371, -4.196], [0.0, -8.498, -4.196], [-4.557, -4.28, -3.866], [-3.038, -10.408, -3.866], [-1.519, -4.28, -3.866], [0.0, -10.408, -3.866], [-4.557, -6.171, -3.178], [-3.038, -0.043, -3.178], [-1.519, -6.171, -3.178], [0.0, -0.043, -3.178], [-4.557, -10.242, -2.462], [-3.038, -4.115, -2.462], [-1.519, -10.242, -2.462], [0.0, -4.115, -2.462], [-4.557, -12.133, -1.775], [-3.038, -6.005, -1.775], [-1.519, -12.133, -1.775], [0.0, -6.005, -1.775], [-4.557, -1.787, -1.445], [-3.038, -7.915, -1.445], [-1.519, -1.787, -1.445], [0.0, -7.915, -1.445], [-4.557, -8.908, -1.156], [-3.038, -2.78, -1.156], [-1.519, -8.908, -1.156], [0.0, -2.78, -1.156], [-4.557, -5.652, -0.616], [-3.038, -11.78, -0.616], [-1.519, -5.652, -0.616], [0.0, -11.78, -0.616], [-4.557, -9.376, 0.616], [-3.038, -3.248, 0.616], [-1.519, -9.376, 0.616], [0.0, -3.248, 0.616], [-4.557, -6.119, 1.156], [-3.038, -12.247, 1.156], [-1.519, -6.119, 1.156], [0.0, -12.247, 1.156], [-4.557, -0.985, 1.445], [-3.038, -7.113, 1.445], [-1.519, -0.985, 1.445], [0.0, -7.113, 1.445], [-4.557, -2.894, 1.775], [-3.038, -9.022, 1.775], [-1.519, -2.894, 1.775], [0.0, -9.022, 1.775], [-4.557, -4.785, 2.462], [-3.038, -10.913, 2.462], [-1.519, -4.785, 2.462], [0.0, -10.913, 2.462], [-4.557, -8.857, 3.178], [-3.038, -2.729, 3.178], [-1.519, -8.857, 3.178], [0.0, -2.729, 3.178], [-4.557, -10.747, 3.866], [-3.038, -4.619, 3.866], [-1.519, -10.747, 3.866], [0.0, -4.619, 3.866], [-4.557, -0.401, 4.196], [-3.038, -6.529, 4.196], [-1.519, -0.401, 4.196], [0.0, -6.529, 4.196], [-4.557, -7.522, 4.484], [-3.038, -1.394, 4.484], [-1.519, -7.522, 4.484], [0.0, -1.394, 4.484], [-4.563, -4.231, 5.065], [-3.035, -10.391, 5.077], [-1.51, -4.229, 5.064], [-0.003, -10.417, 5.049], [-4.535, -7.991, 6.266], [-3.043, -1.798, 6.332], [-1.535, -7.991, 6.258], [-0.01, -1.757, 6.341], [-0.002, -11.012, 6.74], [-3.035, -10.892, 6.801], [-1.508, -4.658, 6.82], [-4.55, -4.659, 6.822], [-3.028, -5.662, 7.136], [-6.069, -5.676, 7.208], [-4.537, -11.836, 7.272], [-1.539, -11.824, 7.335], [-0.005, -7.59, 7.3], [-3.027, -7.563, 7.368], [-1.524, -1.502, 7.51], [-4.57, -1.499, 7.512], [-0.009, -9.546, 7.938], [-4.566, -3.371, 8.215], [-3.01, -9.565, 8.218], [-1.522, -3.374, 8.22], [-4.501, -7.499, 8.767], [-1.57, -7.511, 8.776], [-3.03, -1.344, 8.964], [-6.066, -1.3, 9.071], [-4.68, -9.397, 9.249], [-1.377, -9.479, 9.299], [-0.026, -3.136, 9.565], [-3.065, -3.233, 9.668], [-3.095, -5.144, 9.82], [-0.049, -5.092, 9.946], [-1.592, -6.155, 10.007], [-4.481, -11.054, 10.028], [-4.591, -6.167, 10.029], [-2.995, -12.152, 10.096], [-1.519, -11.104, 10.307], [-6.069, -8.87, 10.428], [-4.62, -3.043, 10.981], [-1.621, -3.014, 11.019], [-5.845, -0.11, 11.101], [-1.5, -6.507, 11.804], [-4.727, -6.589, 11.8], [-3.544, -0.382, 11.828], [-0.087, -4.642, 12.285], [-0.188, -8.342, 12.498], [-5.628, -10.658, 12.734], [-3.238, -2.375, 12.751], [-2.146, -8.849, 13.354], [-3.364, -10.708, 13.308], [-3.145, -6.729, 13.342], [-0.0, -2.446, 14.306], [-0.242, -11.235, 14.234], [0.004, -6.408, 14.747], [-4.561, -4.451, 14.868], [-4.657, -0.594, 14.983], [-4.775, -8.436, 15.088], [-1.694, -8.662, 15.886], [-1.778, -0.516, 15.974], [-1.669, -4.435, 15.982], [-4.876, -10.644, 16.987], [-4.836, -2.522, 17.13], [-4.694, -6.488, 17.22], [-1.836, -10.651, 18.101], [-1.806, -2.48, 18.185], [-1.755, -6.555, 18.199], [-0.23, -8.545, 18.708], [-0.298, -0.433, 18.682], [-0.259, -4.547, 18.767], [-3.322, -8.583, 19.761], [-3.412, -0.409, 19.652], [-3.317, -4.553, 19.823], [-0.384, -10.562, 20.839], [-0.277, -2.514, 20.968], [-0.395, -6.615, 20.972]]}, "structure_relaxed_in_r2scan": {"lattice_angstrom": [[-6.077, 0.0, 0.0], [0.0, -12.256, 0.0], [0.057, 2.078, 36.772]], "species": ["Si", "Si", "Si", "Si", "Si", "Si", "O", "Y", "Y", "Y", "Y", "Y", "O", "O", "O", "Y", "O", "O", "O", "O", "O", "Ga", "Ga", "O", "Ga", "O", "O", "Ga", "Ga", "Ga", "Ga", "O", "O", "O", "O", "O", "O", "O", "O", "Ga", "Ga", "Ga", "Ga", "O", "O", "O", "O", "Ga", "Ga", "Ga", "Ga", "O", "O", "O", "O", "O", "O", "O", "O", "Ga", "Ga", "Ga", "Ga", "O", "O", "O", "O", "Ga", "Ga", "Ga", "Ga", "O", "O", "O", "O", "O", "O", "O", "O", "Ga", "Ga", "Ga", "Ga", "O", "O", "O", "O", "Ga", "Ga", "Ga", "Ga", "O", "O", "O", "O", "O", "O", "O", "O", "Ga", "Ga", "Ga", "Ga", "O", "O", "O", "O", "Ga", "Ga", "Ga", "Ga", "O", "O", "O", "O", "O", "O", "O", "O", "Ga", "Ga", "Ga", "Ga", "O", "O", "O", "O", "Ga", "Ga", "Ga", "Ga", "O", "O", "O", "O", "O", "O", "O", "O", "Ga", "Ga", "Ga", "Ga", "O", "O", "O", "O", "Ga", "Ga", "Ga", "Ga", "O", "O", "O", "O", "O", "O", "O", "O", "Ga", "Ga", "Ga", "Ga", "O", "O", "Ga", "O", "Ga", "Ga", "O", "O", "O", "O", "Y", "O", "O", "O", "Y", "Y", "O", "Y", "O", "Y", "Y", "Si", "Si", "Si", "Si", "Si", "Si", "Y", "Y", "Y", "Y", "Y", "Y", "Si", "Si", "Si", "Si", "Si", "Si", "Y", "Y", "Y", "Y", "Y", "Y"], "cartesian_positions_angstrom": [[-3.347, -4.562, -14.869], [-3.632, -0.422, -14.828], [-3.564, -8.659, -14.568], [-2.07, -2.348, -14.663], [-2.065, -6.726, -14.273], [-2.17, -10.71, -14.264], [0.012, -4.57, -13.545], [-4.861, -2.669, -13.266], [-5.039, -6.452, -12.964], [-1.786, -4.326, -12.314], [-1.941, -0.674, -12.216], [-4.724, -10.575, -12.099], [-3.233, -2.563, -11.731], [-5.847, -8.428, -11.738], [-0.405, -2.417, -11.752], [-1.995, -8.01, -11.701], [-0.361, -11.838, -11.249], [-3.073, -6.038, -10.912], [-0.078, -5.844, -10.876], [-3.538, -12.114, -10.928], [-2.958, -9.567, -10.758], [-0.125, -2.814, -10.013], [-3.2, -2.777, -9.931], [-1.663, -3.866, -9.88], [-5.721, -8.469, -9.898], [-4.694, -3.813, -9.716], [-5.19, -10.178, -9.774], [-3.239, -10.953, -9.521], [-4.56, -5.692, -9.699], [-0.05, -11.765, -9.444], [-1.473, -5.737, -9.469], [-1.232, -7.659, -9.112], [-4.582, -7.447, -8.868], [-0.072, -1.386, -8.83], [-3.02, -1.552, -8.647], [-1.627, -11.403, -8.381], [-2.985, -5.586, -8.155], [-6.136, -5.5, -8.076], [-4.529, -11.695, -8.051], [-1.55, -1.322, -7.411], [-4.494, -1.258, -7.378], [-3.139, -7.415, -7.451], [-6.117, -7.32, -7.373], [-3.106, -9.336, -7.344], [-1.502, -3.22, -7.089], [-0.008, -9.274, -7.192], [-4.531, -3.191, -7.042], [-1.549, -10.236, -6.87], [-3.018, -4.23, -6.818], [-4.61, -10.309, -6.808], [-6.051, -4.176, -6.773], [-4.584, -7.045, -6.258], [-2.99, -0.841, -6.22], [-1.6, -7.141, -6.306], [-0.016, -0.91, -6.283], [-4.561, -10.73, -5.038], [-3.033, -4.662, -5.034], [-1.527, -10.697, -5.088], [0.0, -4.672, -5.015], [-4.557, -7.505, -4.484], [-3.038, -1.377, -4.484], [-1.519, -7.505, -4.484], [0.0, -1.377, -4.484], [-4.557, -2.371, -4.196], [-3.038, -8.498, -4.196], [-1.519, -2.371, -4.196], [0.0, -8.498, -4.196], [-4.557, -4.28, -3.866], [-3.038, -10.408, -3.866], [-1.519, -4.28, -3.866], [0.0, -10.408, -3.866], [-4.557, -6.171, -3.178], [-3.038, -0.043, -3.178], [-1.519, -6.171, -3.178], [0.0, -0.043, -3.178], [-4.557, -10.242, -2.462], [-3.038, -4.115, -2.462], [-1.519, -10.242, -2.462], [0.0, -4.115, -2.462], [-4.557, -12.133, -1.775], [-3.038, -6.005, -1.775], [-1.519, -12.133, -1.775], [0.0, -6.005, -1.775], [-4.557, -1.787, -1.445], [-3.038, -7.915, -1.445], [-1.519, -1.787, -1.445], [0.0, -7.915, -1.445], [-4.557, -8.908, -1.156], [-3.038, -2.78, -1.156], [-1.519, -8.908, -1.156], [0.0, -2.78, -1.156], [-4.557, -5.652, -0.616], [-3.038, -11.78, -0.616], [-1.519, -5.652, -0.616], [0.0, -11.78, -0.616], [-4.557, -9.376, 0.616], [-3.038, -3.248, 0.616], [-1.519, -9.376, 0.616], [0.0, -3.248, 0.616], [-4.557, -6.119, 1.156], [-3.038, -12.247, 1.156], [-1.519, -6.119, 1.156], [0.0, -12.247, 1.156], [-4.557, -0.985, 1.445], [-3.038, -7.113, 1.445], [-1.519, -0.985, 1.445], [0.0, -7.113, 1.445], [-4.557, -2.894, 1.775], [-3.038, -9.022, 1.775], [-1.519, -2.894, 1.775], [0.0, -9.022, 1.775], [-4.557, -4.785, 2.462], [-3.038, -10.913, 2.462], [-1.519, -4.785, 2.462], [0.0, -10.913, 2.462], [-4.557, -8.857, 3.178], [-3.038, -2.729, 3.178], [-1.519, -8.857, 3.178], [0.0, -2.729, 3.178], [-4.557, -10.747, 3.866], [-3.038, -4.619, 3.866], [-1.519, -10.747, 3.866], [0.0, -4.619, 3.866], [-4.557, -0.401, 4.196], [-3.038, -6.529, 4.196], [-1.519, -0.401, 4.196], [0.0, -6.529, 4.196], [-4.557, -7.522, 4.484], [-3.038, -1.394, 4.484], [-1.519, -7.522, 4.484], [0.0, -1.394, 4.484], [-4.56, -4.256, 5.026], [-3.034, -10.412, 5.027], [-1.514, -4.261, 5.028], [-0.001, -10.439, 5.009], [-4.527, -8.012, 6.228], [-3.042, -1.869, 6.276], [-1.522, -7.944, 6.233], [-0.007, -1.853, 6.276], [0.009, -10.932, 6.781], [-3.035, -10.852, 6.811], [-1.515, -4.727, 6.809], [-4.55, -4.707, 6.809], [-3.039, -5.705, 7.084], [-6.064, -5.705, 7.134], [-4.533, -11.884, 7.09], [-1.533, -11.876, 7.172], [0.031, -7.683, 7.373], [-3.036, -7.664, 7.41], [-1.518, -1.512, 7.458], [-4.574, -1.508, 7.456], [-0.062, -9.527, 7.91], [-4.571, -3.388, 8.164], [-2.928, -9.544, 8.118], [-1.542, -3.392, 8.159], [-4.542, -7.461, 8.744], [-1.55, -7.454, 8.746], [-3.057, -1.347, 8.887], [-6.086, -1.337, 8.933], [-4.269, -9.225, 10.112], [-1.347, -9.489, 9.272], [-0.047, -3.148, 9.501], [-3.074, -3.216, 9.604], [-3.101, -5.106, 9.824], [-0.08, -5.056, 9.918], [-1.613, -6.152, 9.994], [-4.612, -11.14, 9.814], [-4.609, -6.13, 9.97], [-3.074, -12.115, 9.998], [-1.521, -11.2, 10.171], [-6.158, -8.87, 10.477], [-4.635, -2.995, 10.912], [-1.624, -2.951, 10.941], [-5.904, -0.116, 10.937], [-1.528, -6.434, 11.804], [-4.776, -6.434, 11.777], [-3.526, -0.324, 11.77], [-0.083, -4.595, 12.239], [-0.21, -8.277, 12.474], [-5.731, -10.704, 12.684], [-3.266, -2.298, 12.667], [-2.071, -8.776, 13.531], [-3.413, -10.589, 13.148], [-3.194, -6.754, 13.267], [0.044, -2.431, 14.25], [-0.221, -11.254, 14.196], [0.028, -6.327, 14.713], [-4.492, -4.457, 14.868], [-4.555, -0.542, 14.934], [-4.765, -8.47, 15.032], [-1.707, -8.668, 15.81], [-1.747, -0.529, 15.949], [-1.677, -4.414, 15.984], [-4.904, -10.666, 16.958], [-4.797, -2.49, 17.072], [-4.711, -6.521, 17.177], [-1.849, -10.625, 18.09], [-1.755, -2.49, 18.168], [-1.765, -6.569, 18.186], [-0.266, -8.572, 18.705], [-0.257, -0.461, 18.674], [-0.223, -4.545, 18.769], [-3.322, -8.568, 19.776], [-3.366, -0.434, 19.664], [-3.302, -4.58, 19.849], [-0.361, -10.579, 20.826], [-0.27, -2.522, 20.973], [-0.371, -6.608, 20.992]]}}], "notes_on_the_results": {"notes": ["in cell 1 one or more of the contact's atoms have at least four O neighbours, as in their oxide, which the mixed layer's thickness can miss; the barrier is that of this reacted interface", "in cell 1 the two interfaces together hold much more O than the semiconductor's formula gives, as the search could add and remove atoms; a real contact with less O to draw on could have another barrier", "at electron barriers under 0.31 eV the Fermi level is inside r²SCAN's own conduction band, whose electrons may hold the barrier up", "in its cell the two crystals have mixed, so the interface isn't abrupt: the barrier there is that of the mixed layer found, and not of the contact's own crystal and face, and the interface energy includes the heat of that reaction, as far as this thin cell and short search let it go", "the search could add or remove atoms at the chemical potentials given, as if from a reservoir, and the interface energy includes what that gained; had the two crystals been their only source, with pure elements left over, the same cells would give −0.88 J/m², or less if those elements reacted in turn", "the valence edge is the highest level on the k-mesh, without spin–orbit coupling, so the gap and the hole barrier may be a little over this method's converged values"]}, "run_times": ["structure search with the learned potential PET-MAD (208 atoms): 992 s on 16 vCPUs (AMD EPYC).", "r²SCAN relaxation (208 atoms): 782 s on 16 vCPUs (Intel Xeon).", "r²SCAN single point (208 atoms): 1,566 s on 16 vCPUs (Intel Xeon)."]}